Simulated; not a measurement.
{"formula": "Cr3FeIr12", "space_group": "P4/mmm", "property": "electric field gradients and quadrupole couplings", "method": {"name": "r²SCAN", "program": "dft", "known_error": "These runs use the DFT code's usual PAW data, as the ground state did."}, "notes": ["The gradients are for atoms at rest. Vzz is the tensor's principal value of largest size. A coupling is the size of eQVzz/h, for the isotope's tabulated quadrupole moment Q (Stone, IAEA, INDC(NDS)-0833, 2021). A site's number counts its element's sites in the structure's order.", "Spin–orbit coupling is left out, which can move the gradients at and beside Ir. In our tests it moved some heavy elements' by next to nothing, and Bi's in Bi₂Se₃ by over half.", "The gradients are those of the magnetic state, whose order, uneven filling of the orbitals or slight distortion can give a site a gradient or an asymmetry that the structure's symmetry forbids. Where it makes a site's atoms differ, the largest is given. An NQR line leaves out the hyperfine field of that order, which would split it.", "The remaining notes are on the crystal's structure and ground state.", "r²SCAN puts the magnetic metals Cr, Fe and Co too low in energy beside many of their compounds, so one that has been made can seem unstable, most of all where that element is among its competing phases.", "r²SCAN can give a metal moments that are too large, or that the real one lacks, and can choose the wrong order."], "caution": "Some of these results are doubtful; see the notes after them.", "values": {"sites": {"Cr1": {"Vzz_1e21_V_per_m2": 0.15, "asymmetry": 0.0, "isotope": "53Cr", "quadrupole_coupling_size_MHz": 0.533, "highest_NQR_line_MHz": 0.266}, "Cr2": {"Vzz_1e21_V_per_m2": -0.25, "asymmetry": 0.0, "isotope": "53Cr", "quadrupole_coupling_size_MHz": 0.897, "highest_NQR_line_MHz": 0.448}, "Fe": {"Vzz_1e21_V_per_m2": -0.64, "asymmetry": 0.0}, "Ir1": {"Vzz_1e21_V_per_m2": -3.11, "asymmetry": 0.0, "Vzz_axis": "along c", "isotope": "191Ir", "quadrupole_coupling_size_MHz": 61.4, "highest_NQR_line_MHz": 30.7}, "Ir2": {"Vzz_1e21_V_per_m2": -5.19, "asymmetry": 0.0, "Vzz_axis": "along c", "isotope": "191Ir", "quadrupole_coupling_size_MHz": 102, "highest_NQR_line_MHz": 51.2}, "Ir3": {"Vzz_1e21_V_per_m2": -5.67, "asymmetry": 0.0, "Vzz_axis": "along c", "isotope": "191Ir", "quadrupole_coupling_size_MHz": 112, "highest_NQR_line_MHz": 55.9}, "Ir4": {"Vzz_1e21_V_per_m2": -3.84, "asymmetry": 0.12, "Vzz_axis": "at right angles to c", "isotope": "191Ir", "quadrupole_coupling_size_MHz": 75.7, "highest_NQR_line_MHz": 38.0}, "Ir5": {"Vzz_1e21_V_per_m2": -5.06, "asymmetry": 0.22, "Vzz_axis": "at right angles to c", "isotope": "191Ir", "quadrupole_coupling_size_MHz": 99.8, "highest_NQR_line_MHz": 50.3}}}, "structure": {"cell": {"a": 3.807, "c": 15.231}, "sites": [["Cr", "1a", 0, 0, 0], ["Cr", "2g", 0, 0, 0.2495], ["Fe", "1b", 0, 0, 0.5], ["Ir", "1c", 0.5, 0.5, 0], ["Ir", "1d", 0.5, 0.5, 0.5], ["Ir", "2h", 0.5, 0.5, 0.2499], ["Ir", "4i", 0, 0.5, 0.1251], ["Ir", "4i", 0, 0.5, 0.374]], "relaxed_in": "r²SCAN", "starting_structure": "a calculated one from the Alexandria database"}, "ground_state": {"method": "r²SCAN", "program": "dft", "energy_above_hull_meV_per_atom": 13, "magnetic_order": "ferrimagnetic"}, "notes_on_the_results": {"notes": ["At Ir4, a coarser mesh of k-points changes the gradient by 7%.", "By Löwdin's projections in the DFT code, Ir2's d orbitals hold 7.97 electrons, and dxy + dx²−y² − (dxz + dyz)/2 − dz² is +0.09, with z along the axis of Vzz; Ir3's d orbitals hold 7.88 electrons, and dxy + dx²−y² − (dxz + dyz)/2 − dz² is +0.06, with z along the axis of Vzz; Ir5's d orbitals hold 7.92 electrons, and dxy + dx²−y² − (dxz + dyz)/2 − dz² is +0.07, with z along the axis of Vzz. These counts move charge from anions to cations, so they compare only between sites with like neighbours, and to about 0.03 electron. A positive imbalance makes Vzz more positive, but uneven p orbitals, which aren't counted, often outweigh it.", "The gradient at Ir1, Ir2, Ir3, Ir4 and Ir5 is less sure than the known error says.", "At Cr1, Cr2 and Fe, a coarser mesh of k-points may change the gradient by up to a quarter, or by 0.04 × 10²¹ V/m² where it is small."]}, "run_times": {"this_property": ["r²SCAN single point with electric field gradients (16 atoms, 864 k-points, spin-polarised): 87 s on 16 vCPUs (Intel Xeon).", "r²SCAN single point with electric field gradients on a coarser k-mesh as a check (16 atoms, 392 k-points, spin-polarised): 3.6 min on 4 vCPUs (Intel Xeon).", "r²SCAN single point (16 atoms, 972 k-points, spin-polarised): 73 s on 16 vCPUs (AMD EPYC).", "Together these used 57 vCPU-minutes."]}}